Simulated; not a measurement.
{"formula": "BN", "space_group": "P6_3mc", "property": "surface energy and band edges", "of": {"face": "(1 0 -1 0)", "termination": "BN, with BN at 0.73 Å beneath it as cut"}, "method": {"name": "r²SCAN on a slab, with HSE06 for the band edges that are marked so", "program": "dft", "known_error": "In our tests on ten faces, ionisation energies were on average 0.4 eV off in HSE06 and 0.8 in r²SCAN, and up to 1.1 and 1.7 too low (MgO), and seven faces' affinities 0.3 and 0.4 eV off on average, and up to 0.9 and 1.2; the surface energy is untested."}, "notes": ["The band edges are the crystal's own, and leave out the face's states in the gap.", "The cut breaks 18.7 B–N (1.56 Å) bonds per nm², for the two new faces together.", "The slab is bare and stoichiometric. A learned potential (PET-OMat) chose its cut and starting positions, from which r²SCAN relaxed it, with its middle held. A reconstruction may have been missed.", "The remaining notes are on the crystal's structure and ground state.", "The gap in r²SCAN is typically 20 to 30% too narrow, by our tests."], "structure": {"cell": {"a": 2.544, "c": 4.208}, "sites": [["B", "2b", "1/3", "2/3", 0], ["N", "2b", "1/3", "2/3", 0.3746]], "relaxed_in": "r²SCAN", "starting_structure": "a calculated one from the Materials Project", "slab": {"atoms": 40, "thickness_A": 22.0, "surface_cell": {"a": 2.54, "b": 4.21, "gamma": 90.0}}}, "values": {"surface_energy_J_per_m2": 2.16, "ionisation_energy_eV": 6.55, "electron_affinity_eV": 0.8, "ionisation_energy_hse06_eV": 7.12, "electron_affinity_hse06_eV": 0.59, "gap_at_face_eV": 4.28, "empty_surface_states_below_conduction_bottom_eV": 1.47, "tensile_surface_stress_averaged_over_directions_N_per_m": -0.1, "outer_atoms_move_out_from_slab_middle_A": {"B": -0.22, "N": -0.05}}, "measured": ["Measured on BN (cubic, F-43m): electron affinity -0.3 eV."], "ground_state": {"method": "r²SCAN", "program": "dft", "energy_above_hull_meV_per_atom": 78, "magnetic_order": "none"}, "notes_on_the_results": {"notes": ["The remaining notes are on the crystal's structure and ground state.", "The crystal lies 78 meV per atom above another structure of this formula, a measured one (COD 9008997) in space group P6_3/mmc, whose strongest bonds, judged by their lengths, form layers."]}, "run_times": {"this_property": ["The learned potential PET-OMat, first guess at the structure, which DFT may not use (4 atoms): 13 s on 4 vCPUs (AMD EPYC).", "The learned potential PET-OMat, screening and relaxations of candidate slabs, 3 runs (at most 128 atoms): from 44 s (1 face) to 3.8 min (12 faces) on 16 vCPUs (AMD EPYC), summing to 6.2 min.", "r²SCAN relaxation in a fixed cell, 6 runs (cell with vacuum): from 6 s (32 atoms, 16 k-points, 4 steps) to 26 s (80 atoms, 12 k-points, 3 steps) on 16 vCPUs, summing to 78 s.", "r²SCAN single point, 10 runs: from 4 s (4 atoms, 440 k-points) to 34 s (48 atoms, 25 k-points, cell with vacuum) on 4 vCPUs (Intel Xeon), summing to 2.8 min.", "r²SCAN single point, 2 runs (15 k-points, cell with vacuum): 6 s (52 atoms) and 13 s (80 atoms) on 16 vCPUs (AMD EPYC).", "r²SCAN single point with band energies, 3 runs (cell with vacuum): from 20 s (80 atoms, 15 k-points, bands at 26 k-points) to 47 s (48 atoms, 25 k-points, bands at 39 k-points) on 16 vCPUs, summing to 1.7 min.", "r²SCAN single point with band energies (4 atoms, 320 k-points, bands at 1 k-point): 3 s on 4 vCPUs (Intel Xeon).", "HSE06 single point with band energies, 2 runs (4 atoms, 320 k-points, bands at 1 k-point): 6 to 11 s each on 16 vCPUs (Intel Xeon).", "HSE06 single point, 3 runs (cell with vacuum): from 10 s (28 atoms, 15 k-points) to 19 s (32 atoms, 9 k-points) on 16 vCPUs, summing to 47 s.", "Together these used 3.0 vCPU-hours.", "These runs were for 3 cuts of its faces together."]}}